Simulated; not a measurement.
{"formula": "Ca2Au7Zn12", "space_group": "P-3", "property": "Bader charges", "method": {"name": "r²SCAN, with Bader's analysis of the density", "program": "our DFT code", "known_error": "In our tests on over 100 crystals, our DFT code's and VASP's mean charges of an element differed by 0.01 e in the median, and by about 0.3 e at most, in perchlorates, where our DFT code's match a calculation with all the electrons."}, "notes": ["Sites are numbered by element in the order of the structure's list, and are given only where an element's atoms differ by 0.05 e or more.", "A Bader charge is not an oxidation state: in a salt it's usually smaller, and in an alloy it also counts how the atoms share the space.", "Our own script averages the atoms' charges, and gives any maximum of the density on a bond between two like atoms of a non-metal or metalloid to those atoms.", "Electrons between the atoms, as in an electride, count as an atom's unless the density has a maximum there.", "The values leave out spin–orbit coupling."], "caution": "The crystal's structure or ground state is in some doubt; see the notes after the results.", "structure": {"cell": {"a": 10.392, "c": 4.075}, "sites": [["Ca", "2d", "1/3", "2/3", 0.2517], ["Au", "1a", 0, 0, 0], ["Au", "6g", 0.1271, 0.4127, 0.7479], ["Zn", "6g", 0.0463, 0.613, 0.7523], ["Zn", "6g", 0.1158, 0.8518, 0.2557]], "relaxed_in": "r²SCAN", "starting_structure": "a calculated one from the Alexandria database"}, "values": {"mean_charges_e": {"Ca": 1.46, "Au": -1.09, "Zn": 0.39}, "charges_of_unlike_sites_e": {"Au1": -0.82, "Au2": -1.14, "Zn1": 0.34, "Zn2": 0.45}, "mean_basin_volumes_Å3": {"Ca": 14.1, "Au": 25.5, "Zn": 14.6}}, "ground_state": {"method": "r²SCAN", "program": "our DFT code", "energy_above_hull_meV_per_atom": 31, "magnetic_order": "none"}, "notes_on_the_results": {"notes": ["The remaining notes are on the crystal's structure and ground state.", "The crystal lies 31 meV per atom above another structure of this formula, one built by analogy with a form of Ca₂Au₇Cd₁₂, in space group P-6."]}, "run_times": {"this_property": ["Our DFT code, r²SCAN single point with Bader charges (21 atoms, 300 k-points): 50 s on 16 vCPUs (Intel Xeon)."]}}